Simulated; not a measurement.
{"formula": "La2CuZn", "space_group": "P4/mmm", "property": "electric field gradients and quadrupole couplings", "method": {"name": "r²SCAN", "program": "dft", "known_error": "In our tests on 74 crystals, 83 quadrupole couplings of various elements lay typically 10% from the measured ones, and within 25% four times in five, though small ones can be far off."}, "notes": ["The gradients are for atoms at rest. Vzz is the tensor's principal value of largest size. A coupling is the size of eQVzz/h, for the isotope's tabulated quadrupole moment Q (Stone, IAEA, INDC(NDS)-0833, 2021)."], "caution": "Some of these results are doubtful; see the notes after them.", "values": {"sites": {"La": {"Vzz_1e21_V_per_m2": 0.67, "asymmetry": 0.63, "isotope": "139La", "quadrupole_coupling_size_MHz": 3.36, "highest_NQR_line_MHz": 0.69}, "Cu": {"Vzz_1e21_V_per_m2": 0.41, "asymmetry": 0.0, "Vzz_axis": "along c", "isotope": "63Cu", "quadrupole_coupling_size_MHz": 2.18, "highest_NQR_line_MHz": 1.09}, "Zn": {"Vzz_1e21_V_per_m2": -0.14, "asymmetry": 0.0, "isotope": "67Zn", "quadrupole_coupling_size_MHz": 0.4, "highest_NQR_line_MHz": 0.12}}}, "structure": {"cell": {"a": 5.233, "c": 3.715}, "sites": [["La", "2e", 0, 0.5, 0.5], ["Cu", "1a", 0, 0, 0], ["Zn", "1c", 0.5, 0.5, 0]], "relaxed_in": "r²SCAN", "starting_structure": "a calculated one from the Alexandria database"}, "ground_state": {"method": "r²SCAN", "program": "dft", "energy_above_hull_meV_per_atom": 43, "magnetic_order": "none"}, "notes_on_the_results": {"notes": ["At Cu, a coarser mesh of k-points changes the gradient by 7%.", "By Löwdin's projections, Cu's d orbitals hold 9.71 electrons, and dxy + dx²−y² − (dxz + dyz)/2 − dz² is 0.00, with z along the axis of Vzz. These counts move charge from anions to cations, so they compare only between sites with like neighbours, and to about 0.03 electron. A positive imbalance makes Vzz more positive, but uneven p orbitals, which aren't counted, often outweigh it.", "At La and Zn, a coarser mesh of k-points may change the gradient by up to a quarter, or by 0.04 × 10²¹ V/m² where it is small.", "The remaining notes are on the crystal's structure and ground state.", "Another structure of this formula, one built by analogy with a form of Tb₂CuZn, in space group P4/mmm too but with its atoms arranged differently, lies 12 meV per atom below the crystal."]}, "run_times": {"this_property": ["r²SCAN single point with electric field gradients (4 atoms, 9,450 k-points): 11 s on 16 vCPUs (AMD EPYC).", "r²SCAN single point with electric field gradients (4 atoms, 3,630 k-points): 32 s on 4 vCPUs (Intel Xeon).", "r²SCAN single point (4 atoms, 1,944 k-points): 19 s on 4 vCPUs (Intel Xeon).", "Together these used 6.3 vCPU-minutes."]}}